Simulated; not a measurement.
{"formula": "TiPd3In2", "space_group": "P4/mmm", "property": "relaxed structure and formation energy", "method": {"name": "r²SCAN", "program": "dft", "known_error": "On alloys and other crystals with few anions or none in our tests, it missed measured formation enthalpies by 0.05 eV per atom and volumes by 1.5% on average. Its competing phases and elements may have used any of our builds. Put on one zero, their energies agreed within 0.13 meV per atom in nine of ten, but about one magnetic run in fifty ended in another state."}, "notes": ["A learned potential took the relaxation's first steps, and DFT finished it. No distortion of lower symmetry was looked for, except any that an order of spins or orbitals brings, so the crystal may be unstable against one.", "The hull is built from a list of measured and predicted phases of these elements, in the same method. Most of those were relaxed by a learned potential and then loosely by DFT, which in a few left the potential's cell as it was.", "In our tests the cohesive energies of 22 transition metals missed by 0.4 eV per atom on average, and a compound carries its elements' errors in proportion.", "The states at the Fermi level are averaged over about 0.1 eV.", "A label such as Pd1 counts that element's sites, in the structure's order.", "The formation energy is relative to ω-Ti (lower in r²SCAN than its usual form), fcc Pd (ferromagnetic in r²SCAN, unlike the real metal; the moments lower that metal by about 10 meV per Pd atom) and tetragonal In."], "values": {"formation_energy_eV_per_atom": -0.591, "energy_above_hull_meV_per_atom": 13, "cohesive_energy_eV_per_atom": 4.22, "band_gap_eV": 0.0, "states_at_fermi_level_per_eV_per_atom": 0.3, "unenhanced_sommerfeld_coefficient_mJ_per_K2_per_mol_of_atoms": 0.7, "density_g_per_cm3": 9.77, "volume_Å3_per_atom": 16.9, "magnetic_order": "none", "dimensions_of_bonding": 3, "is_polar": false, "nearest_neighbours_Å": {"Ti–Pd": 2.7, "Pd–In": 2.83}, "neighbours": {"Ti": "8 Pd at 2.70 Å, 2 In at 3.08 Å and 4 Ti at 3.28 Å", "Pd1": "8 In at 2.83 Å and 6 Pd (4 at 3.28 and 2 at 3.32 Å)", "Pd2": "4 Ti at 2.70 Å, 6 Pd (1 at 2.78, 4 at 3.28 and 1 at 3.32 Å) and 4 In at 2.87 Å", "In": "8 Pd (4 at 2.83 and 4 at 2.87 Å), 1 Ti at 3.08 Å and 5 In (1 at 3.25 and 4 at 3.28 Å)"}, "lowest_mixture_of_other_formulas": [{"formula": "Pd2TiIn", "space_group": "Fm-3m", "share_of_atoms": 0.667, "formation_energy_eV_per_atom": -0.619, "structure_is_from": "the Materials Project"}, {"formula": "Pd13In9", "space_group": "P-3m1", "share_of_atoms": 0.175, "formation_energy_eV_per_atom": -0.588, "structure_is_by_analogy": true}, {"formula": "Pd2In3", "space_group": "P-3m1", "share_of_atoms": 0.159, "formation_energy_eV_per_atom": -0.556, "structure_is_from": "the Materials Project"}], "energy_above_that_mixture_meV_per_atom": 13}, "structure": {"cell": {"a": 3.282, "c": 9.412}, "sites": [["Ti", "1a", 0, 0, 0], ["Pd", "1d", 0.5, 0.5, 0.5], ["Pd", "2h", 0.5, 0.5, 0.1476], ["In", "2g", 0, 0, 0.3272]], "relaxed_in": "r²SCAN", "before_relaxation": {"source": "a calculated one from the Alexandria database", "space_group": "P4/mmm", "cell": {"a": 3.308, "c": 9.5}, "sites": [["Ti", "1a", 0, 0, 0], ["Pd", "1d", 0.5, 0.5, 0.5], ["Pd", "2h", 0.5, 0.5, 0.1467], ["In", "2g", 0, 0, 0.3262]]}}, "notes_on_the_results": {"notes": ["Another structure of this formula, one from Alexandria in space group Cmmm, lies 9 meV per atom below the crystal. That structure has a formation energy of −0.600 eV per atom and 16.9 Å³ per atom, and is listed with 12 atoms in its primitive cell. On its own mesh of k-points, that structure's gap is zero in r²SCAN.", "No lower state came from starting with parallel or opposed spins.", "Its electrons could fill whole bands, but these overlap the next by at least 1.56 eV."]}, "run_times": {"relaxation_and_ground_state": ["The learned potential PET-MAD, first guess at the structure, which DFT may not use (6 atoms): 12 s on 4 vCPUs (AMD EPYC).", "r²SCAN single point, 12 runs: from 6 s (6 atoms, 384 k-points, light settings) to 23 s (12 atoms, 200 k-points, spin-polarised, light settings) on 4 vCPUs (AMD EPYC), summing to 2.5 min.", "r²SCAN relaxation (6 atoms, 384 k-points, 6 steps): 13 s on 4 vCPUs (AMD EPYC).", "r²SCAN single point with band energies (6 atoms, 432 k-points, bands at 205 k-points): 17 s on 4 vCPUs (AMD EPYC).", "Together these used 13 vCPU-minutes."]}}